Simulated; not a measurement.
{"formula": "Ba2GdInSe5", "space_group": "Cmc2_1", "property": "lattice thermal conductivity", "of": {"temperature_K": 300}, "method": {"name": "the phonons' Boltzmann equation with three-phonon, four-phonon and isotope scattering but none by spins, and wave-like tunnelling between branches, on forces from r²SCAN+rVV10", "program": "The DFT code, phono3py 4.13 and FourPhonon 1.3, with our own scripts for the force constants", "known_error": "In our test of r²SCAN near 300 K on 44 crystals that are bonded in three dimensions, it lay typically 13% above single crystals' measured values and 50% above polycrystals', and one in ten was off by a factor of 2. None of those was a metal or a magnet, or held hydrogen."}, "notes": ["The conductivity is a mean over directions, for the perfect lattice as it is at 0 K, whether or not that survives to this temperature.", "The force constants were fitted to the forces in 40 randomly displaced supercells, with Born charges found by perturbation theory with PBEsol, on the crystal as relaxed in that.", "The strongest bonds set the cubic forces' share, which says little of a loosely held atom.", "The carriers' medians are weighted by the heat that each mode carries, and that of the free path needn't be the product of the other two. These medians follow whichever modes still carry the heat, so more scattering can raise them.", "The carriers' speed along a direction is only its part that way, and the figures that name no direction are of the mean.", "Branches are counted from the lowest at each wavevector.", "The phonons' mesh has 390 wavevectors, and a listed mode's share of the heat is that of all its equivalent wavevectors together. The modes nearest Γ also stand for the longer waves that the mesh misses, so their shares, and those of the lowest frequencies, depend on the mesh.", "Tunnelling between branches is in the conductivity, and is left out of the shares of the heat and of the medians.", "An element's sites are numbered in the order in which the structure lists them.", "The heat capacity and the diffusivity too are the vibrations' alone.", "Wavevectors q are in the reciprocal axes of the conventional cell.", "The remaining notes are on the crystal's structure and ground state.", "The gap in r²SCAN+rVV10 is typically 20 to 30% too narrow, by our tests.", "r²SCAN+rVV10 can choose the wrong magnetic order, or give one to a crystal that really has none."], "structure": {"cell": {"a": 4.289, "b": 18.856, "c": 13.31}, "sites": [["Ba", "4a", 0, 0.1169, 0], ["Ba", "4a", 0, 0.1318, 0.3677], ["Gd", "4a", 0, 0.2106, 0.6645], ["In", "4a", 0, 0.4483, 0.2447], ["Se", "4a", 0, 0.049, 0.6316], ["Se", "4a", 0, 0.291, 0.0228], ["Se", "4a", 0, 0.3136, 0.3144], ["Se", "4a", 0, 0.3576, 0.6813], ["Se", "4a", 0, 0.4949, 0.9164]], "relaxed_in": "r²SCAN+rVV10", "starting_structure": "a measured one from the Crystallography Open Database"}, "values": {"conductivity_W_per_m_K": 1.7, "conductivity_by_axis_W_per_m_K": {"a": 3.0, "b": 0.95, "c": 1.3}, "isotopically_pure_conductivity_W_per_m_K": 1.8, "conductivity_in_100_nm_grains_W_per_m_K": 1.3, "conductivity_by_axis_within_one_100_nm_grain_W_per_m_K": {"a": 2.4, "b": 0.67, "c": 0.89}, "frequency_below_which_heat_is_carried_in_100_nm_grains_cm-1": {"50%": 44, "90%": 100}, "percent_of_heat_by_the_lowest_three_branches_in_100_nm_grains": 48, "lattice_thermal_diffusivity_mm2_per_s": 1.3, "isochoric_heat_capacity_MJ_per_m3_K": 1.34, "heat_carriers": {"median_free_path_nm": 23, "median_speed_km_per_s": 1.6, "median_lifetime_ps": 14, "percent_of_heat_capacity_that_carries_half_the_heat": 1.5}, "heat_carriers_along_the_best_direction": {"median_speed_km_per_s": 1.3, "median_lifetime_ps": 11, "percent_of_heat_capacity_that_carries_half_the_heat": 1.8}, "heat_carriers_along_the_worst_direction": {"median_speed_km_per_s": 1.2, "median_lifetime_ps": 22, "percent_of_heat_capacity_that_carries_half_the_heat": 0.23}, "frequency_below_which_heat_is_carried_cm-1": {"50%": 36, "90%": 89}, "percent_of_heat_by_frequency_cm-1": {"0 to 20": 22, "20 to 40": 34, "40 to 60": 21, "60 to 80": 10, "80 to 100": 6, "100 to 120": 2, "120 to 140": 1, "over 140": 4}, "percent_of_heat_by_branch": {"1": 22, "2": 18, "3": 19, "4": 6, "5": 4, "6": 3, "7 to 54": 28}, "modes_that_carry_the_most_heat": [{"branch": 3, "at": "q = (1/13, 0, 0)", "equivalent_wavevectors": 2, "frequency_cm-1": 23, "speed_km_per_s": 3.8, "lifetime_ps": 47, "percent_of_heat": 3.3}, {"branch": 3, "at": "q = (0, 0, 1/5)", "equivalent_wavevectors": 2, "frequency_cm-1": 16, "speed_km_per_s": 3.1, "lifetime_ps": 76, "percent_of_heat": 2.9}, {"branch": 1, "at": "q = (1/13, 0, 1/5)", "equivalent_wavevectors": 4, "frequency_cm-1": 14, "speed_km_per_s": 1.9, "lifetime_ps": 100, "percent_of_heat": 2.8}, {"branch": 3, "at": "q = (1/13, 1/3, 0)", "equivalent_wavevectors": 4, "frequency_cm-1": 29, "speed_km_per_s": 3.4, "lifetime_ps": 22, "percent_of_heat": 2.0}, {"branch": 3, "at": "q = (0, 1/3, 1/5)", "equivalent_wavevectors": 4, "frequency_cm-1": 25, "speed_km_per_s": 2.9, "lifetime_ps": 28, "percent_of_heat": 1.9}, {"branch": 2, "at": "q = (1/13, 1/3, 1/5)", "equivalent_wavevectors": 8, "frequency_cm-1": 19, "speed_km_per_s": 1.8, "lifetime_ps": 38, "percent_of_heat": 1.8}, {"branch": 3, "at": "q = (1/13, 0, 1/5)", "equivalent_wavevectors": 4, "frequency_cm-1": 30, "speed_km_per_s": 3.6, "lifetime_ps": 15, "percent_of_heat": 1.5}, {"branch": 1, "at": "q = (1/13, 1/3, 1/5)", "equivalent_wavevectors": 8, "frequency_cm-1": 18, "speed_km_per_s": 1.9, "lifetime_ps": 28, "percent_of_heat": 1.4}], "heat_capacity_weighted_anharmonic_linewidth_percent_of_frequency": 1.4, "cubic_forces_at_classical_thermal_displacements_percent_of_harmonic": 20, "four_phonon_percent_of_heat_carrying_phonons_scattering": 7, "tunnelling_percent_of_conductivity": 7}, "ground_state": {"method": "r²SCAN+rVV10", "program": "dft", "energy_above_hull_meV_per_atom": 0, "magnetic_order": "antiferromagnetic"}, "notes_on_the_results": {"notes": ["The forces are those of the antiferromagnetic state that was calculated, at 0 K. Its spins then have less symmetry than the crystal, so the fit averages the force constants over their domains, and misses the harmonic forces by 0.4%. Heat that the spins carry is left out, and so is their scattering of phonons. That scattering would lower the lattice's part, above all where the spins are disordered. In our test at 300 K, MnF₂, MnO and MnTe, and NiO and Fe₂O₃ with a U, came out at 0.7 to 1.4 times their measured conductivities, but Cr₂O₃ at 3.4 times.", "The conductivity would be 7% higher without four-phonon scattering, and 2% lower in the relaxation-time approximation.", "Our own correction for the longest sound waves, which phono3py's mesh samples poorly, gives 11% of the conductivity.", "The grains' walls are taken to scatter every phonon. The conductivity in grains includes 0.12 W/(m K) of tunnelling, which was calculated again with the walls' scattering added to the modes' widths. The values by axis within one grain include tunnelling.", "Tunnelling isn't calculated again for the mean values without four-phonon scattering and with one isotope of each element, but is held at 0.12 W/(m K).", "By the fitted force constants, the lowest optical mode at Γ is 36 cm⁻¹, with 47% of its kinetic energy on Se (20% on Se1 and 10% on Se4), 22% on Gd, 18% on Ba (11% on Ba2) and 13% on In; and the lowest mode of the waves that double the cell, at q = (0, 0, 1/2), is 22 cm⁻¹, moving the atoms mostly along b, with 41% of its kinetic energy on Se, 29% on Ba (16% on Ba2 and 13% on Ba1), 18% on Gd and 13% on In. Under 40 cm⁻¹ the fit can be off by tens of cm⁻¹, and can hide a weak instability. A mode can be low because its atoms are heavy, so these shares needn't show which atom is held most loosely.", "A separate calculation of its harmonic spectrum, by frozen waves, found no imaginary mode at its own wavevectors."]}, "run_times": {"this_property": ["Drawing of randomly displaced supercells: 3 s on 4 vCPUs (AMD EPYC).", "r²SCAN+rVV10 single point, 42 runs (spin-polarised): from 41 s (108 atoms, 2 k-points) to 3.6 min (180 atoms, 2 k-points) on 16 vCPUs (AMD EPYC), summing to 78 min.", "r²SCAN+rVV10 single point, 2 runs (180 atoms, 2×2×2 k-mesh, spin-polarised): 2.9 to 5.2 min each on 32 vCPUs.", "PBEsol single point, 2 runs (36 atoms, spin-polarised): 23 s (12 k-points) and 41 s (40 k-points) on 16 vCPUs (AMD EPYC).", "PBEsol relaxation (36 atoms, 12 k-points, spin-polarised, 8 steps): 52 s on 16 vCPUs (AMD EPYC).", "PBEsol single point with band energies, 2 runs (36 atoms, 40 k-points, spin-polarised): 51 s (bands at 5 k-points) and 2.8 min (bands at 55 k-points) on 16 vCPUs (AMD EPYC).", "PBEsol DFPT permittivity and Born charges with their ground state (36 atoms, 24 k-points, further k-points of its own for the field's response, spin-polarised): 7.0 min on 16 vCPUs (AMD EPYC).", "phono3py and FourPhonon, phonon Boltzmann transport with three-phonon scattering and randomly sampled four-phonon processes, after a fit of force constants to given forces (18 atoms, 390 three-phonon q-points): 4.6 min on 16 vCPUs (AMD EPYC).", "Together these used 30 vCPU-hours."]}}